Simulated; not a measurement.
{"formula": "ZnBeSe2", "space_group": "I-42d", "property": "band gap under pressure", "method": {"name": "r²SCAN, from cells of slightly less and more volume with the shape and atoms relaxed, at 0 K", "program": "dft", "known_error": "In our tests of r²SCAN on nine mostly stiff crystals without moments, the gap's dE/d ln V was on average 1.0 eV from the measured one and its dE/dP 7 meV per GPa, though a soft crystal's error per GPa can be many times that."}, "notes": ["The remaining notes are on the crystal's structure and ground state.", "The gap in r²SCAN is typically 20 to 30% too narrow, by our tests."], "caution": "Some of these results are doubtful; see the notes after them.", "values": {"gap_slope_with_pressure_meV_per_GPa": null, "gap_slope_with_log_volume_eV": null, "least_direct_gap_slope_with_log_volume_eV": null, "hydrostatic_bulk_modulus_GPa": 72.2}, "structure": {"cell": {"a": 5.434, "c": 10.708}, "sites": [["Zn", "4a", 0, 0, 0], ["Be", "4b", 0, 0, 0.5], ["Se", "8d", 0.2813, 0.25, 0.125]], "relaxed_in": "r²SCAN", "starting_structure": "a calculated one, made by putting other elements into a structure from the Materials Project or the Crystallography Open Database and relaxing it with the learned potential PET-OMat"}, "ground_state": {"method": "r²SCAN", "program": "dft", "energy_above_hull_meV_per_atom": 10, "band_gap_eV": 3.16, "magnetic_order": "none"}, "notes_on_the_results": {"notes": ["With 2% less and more volume (steps of 0.02 in ln V), and the shape and atoms relaxed, the pressure changes by +1.50 and −1.38 GPa, which is a bulk modulus of 72.2 GPa. Each 1% of volume changes a by 0.32% and c by 0.35%.", "The r²SCAN gap changes by −37 meV when squeezed and by −109 meV when stretched. Those make no single slope. The squeezed side alone gives a dE/d ln V of 1.85 eV and the stretched side −5.45, and neither counts as a result.", "The least direct gap changes by −37 meV when squeezed and by −109 meV when stretched. Those make no single slope. The squeezed side alone gives a dE/d ln V of 1.85 eV and the stretched side −5.45, and neither counts as a result."]}, "run_times": {"this_property": ["r²SCAN relaxation in a fixed cell, 5 runs (8 atoms, 245 k-points): from 9 s (1 step) to 21 s (2 steps) on 4 vCPUs (AMD EPYC), summing to 74 s.", "r²SCAN single point with band energies, 3 runs (8 atoms, 75 k-points, bands at 40 k-points): 9 s each on 4 vCPUs (AMD EPYC), summing to 27 s.", "Together these used 6.7 vCPU-minutes."]}}